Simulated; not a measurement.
{"formula": "Mn2CrSe3S", "space_group": "Cm", "property": "lattice thermal conductivity", "of": {"temperature_K": 600}, "method": {"name": "the phonons' Boltzmann equation with three-phonon, four-phonon and isotope scattering but none by electrons or spins, and wave-like tunnelling between branches, on forces from r²SCAN", "program": "The DFT code, phono3py 4.13 and FourPhonon 1.3, with our own scripts for the force constants", "known_error": "In our test on six metals, against the lattice's part in published calculations that have the electrons' scattering, three came within 15% and three were about 2 to 4 times too high, and four carbides and nitrides that we checked for their high values were 4 to 9 times too high."}, "notes": ["Se and S are ordered here on sites with like surroundings, over which a real sample may mix them at random. The conductivity is the ordered model's. Scattering by disorder is left out, so the disordered alloy's may be several times lower, above all where it mixes unlike masses.", "The conductivity is a mean over directions, for the perfect lattice as it is at 0 K, whether or not that survives to this temperature.", "The force constants were fitted to the forces in 100 randomly displaced supercells, without the long-range forces of Born charges, which need a gap.", "In r²SCAN the crystal has no gap, or one of under 0.1 eV. Heat that electrons carry, which is most of a good metal's, is left out, and so is their scattering of phonons. In our test, InAs, InSb and black phosphorus, whose calculated gaps are under 0.1 eV, came within 13% of their measured conductivities. Cu, TiC and θ-TaN came within 15% of the lattice's part in published calculations that have that scattering, but W was 4 times as high. Al was about 2 to 3.5 times as high as published even without it. TiN, HfN, TaC and NbC, which were checked for their high values, were 4 to 9 times as high as published lattice parts.", "The strongest bonds set the cubic forces' share, which says little of a loosely held atom.", "The carriers' medians are weighted by the heat that each mode carries, and that of the free path needn't be the product of the other two. These medians follow whichever modes still carry the heat, so more scattering can raise them.", "Branches are counted from the lowest at each wavevector.", "The phonons' mesh has 1,530 wavevectors, and a listed mode's share of the heat is that of all its equivalent wavevectors together. The modes nearest Γ also stand for the longer waves that the mesh misses, so their shares, and those of the lowest frequencies, depend on the mesh.", "Tunnelling between branches is in the conductivity, and is left out of the shares of the heat and of the medians.", "An element's sites are numbered in the order in which the structure lists them.", "The heat capacity and the diffusivity too are the vibrations' alone.", "The supercells' electrons are smeared by 0.2 eV, which weakens any anomaly that comes from the Fermi surface.", "Wavevectors q are in the reciprocal axes of the conventional cell.", "The remaining notes are on the crystal's structure and ground state.", "Without a U, r²SCAN can turn an insulating sulfide or selenide with moments into a metal, as r²SCAN did GaV₄S₈ in our tests, though most such metals had no gap in HSE06 either.", "r²SCAN can give a metal moments that are too large, or that the real one lacks, and can choose the wrong order."], "caution": "Some of these results are doubtful; see the notes after them.", "structure": {"cell": {"a": 13.532, "b": 3.656, "c": 6.338, "beta": 117.81}, "sites": [["Mn", "2a", 0, 0, 0], ["Mn", "2a", 0.2638, 0, 0.2138], ["Cr", "2a", 0.5205, 0, 0.4701], ["Se", "2a", 0.1412, 0, 0.445], ["Se", "2a", 0.6255, 0, 0.9292], ["Se", "2a", 0.8985, 0, 0.5287], ["S", "2a", 0.3958, 0, 0.0519]], "relaxed_in": "r²SCAN", "starting_structure": "a calculated one, made by putting other elements into a structure from the Materials Project or the Crystallography Open Database and relaxing it with the learned potential PET-OMat"}, "values": {"conductivity_W_per_m_K": 1.0, "conductivity_by_axis_W_per_m_K": {"a": 0.91, "b": 1.3, "c": 0.96}, "isotopically_pure_conductivity_W_per_m_K": 1.1, "conductivity_in_100_nm_grains_W_per_m_K": 0.95, "conductivity_by_axis_within_one_100_nm_grain_W_per_m_K": {"a": 0.8, "b": 1.2, "c": 0.86}, "frequency_below_which_heat_is_carried_in_100_nm_grains_cm-1": {"50%": 57, "90%": 125}, "percent_of_heat_by_the_lowest_three_branches_in_100_nm_grains": 78, "lattice_thermal_diffusivity_mm2_per_s": 0.51, "isochoric_heat_capacity_MJ_per_m3_K": 2.06, "heat_carriers": {"median_free_path_nm": 4.9, "median_speed_km_per_s": 2.1, "median_lifetime_ps": 2.3, "percent_of_heat_capacity_that_carries_half_the_heat": 1.7}, "frequency_below_which_heat_is_carried_cm-1": {"50%": 54, "90%": 119}, "percent_of_heat_by_frequency_cm-1": {"0 to 40": 35, "40 to 60": 24, "60 to 80": 18, "80 to 100": 9, "100 to 120": 6, "120 to 140": 4, "140 to 160": 3, "over 160": 3}, "percent_of_heat_by_branch": {"1": 22, "2": 28, "3": 30, "4": 3, "5": 4, "6": 2, "7 to 21": 11}, "modes_that_carry_the_most_heat": [{"branch": 3, "at": "q = (1/5, 0, 0)", "equivalent_wavevectors": 2, "frequency_cm-1": 23, "speed_km_per_s": 4.0, "lifetime_ps": 27, "percent_of_heat": 3.6}, {"branch": 3, "at": "q = (1/5, 0, −1/9)", "equivalent_wavevectors": 2, "frequency_cm-1": 29, "speed_km_per_s": 4.3, "lifetime_ps": 14, "percent_of_heat": 2.5}, {"branch": 3, "at": "q = (0, 1/17, 0)", "equivalent_wavevectors": 2, "frequency_cm-1": 24, "speed_km_per_s": 4.4, "lifetime_ps": 15, "percent_of_heat": 2.4}, {"branch": 3, "at": "q = (0, 0, 1/9)", "equivalent_wavevectors": 2, "frequency_cm-1": 31, "speed_km_per_s": 4.5, "lifetime_ps": 9.9, "percent_of_heat": 1.9}, {"branch": 3, "at": "q = (1/5, 1/17, −1/9)", "equivalent_wavevectors": 4, "frequency_cm-1": 36, "speed_km_per_s": 4.2, "lifetime_ps": 4.4, "percent_of_heat": 1.2}, {"branch": 3, "at": "q = (0, 1/17, 1/9)", "equivalent_wavevectors": 4, "frequency_cm-1": 37, "speed_km_per_s": 4.2, "lifetime_ps": 3.9, "percent_of_heat": 1.1}, {"branch": 3, "at": "q = (1/5, 1/17, 0)", "equivalent_wavevectors": 4, "frequency_cm-1": 32, "speed_km_per_s": 4.0, "lifetime_ps": 4.2, "percent_of_heat": 1.0}, {"branch": 2, "at": "q = (0, 1/17, 1/9)", "equivalent_wavevectors": 4, "frequency_cm-1": 21, "speed_km_per_s": 2.5, "lifetime_ps": 10, "percent_of_heat": 1.0}], "heat_capacity_weighted_anharmonic_linewidth_percent_of_frequency": 6.5, "cubic_forces_at_classical_thermal_displacements_percent_of_harmonic": 29, "four_phonon_percent_of_heat_carrying_phonons_scattering": 11, "tunnelling_percent_of_conductivity": 23}, "ground_state": {"method": "r²SCAN", "program": "dft", "energy_above_hull_meV_per_atom": 41, "magnetic_order": "antiferromagnetic"}, "notes_on_the_results": {"notes": ["The forces are those of the antiferromagnetic state that was calculated, at 0 K. Its spins then have less symmetry than the crystal, so the fit averages the force constants over their domains, and misses the harmonic forces by 4.7%. Heat that the spins carry is left out, and so is their scattering of phonons. That scattering would lower the lattice's part, above all where the spins are disordered.", "The conductivity would be 11% higher without four-phonon scattering, and 1% lower in the relaxation-time approximation.", "Our own correction for the longest sound waves, which phono3py's mesh samples poorly, gives 8% of the conductivity.", "The grains' walls are taken to scatter every phonon. The conductivity in grains includes 0.25 W/(m K) of tunnelling, which was calculated again with the walls' scattering added to the modes' widths. The values by axis within one grain include tunnelling.", "Tunnelling isn't calculated again for the mean values without four-phonon scattering and with one isotope of each element, but is held at 0.25 W/(m K).", "By the fitted force constants, the lowest optical mode at Γ is 95 cm⁻¹, moving the atoms mostly along b, with 48% of its kinetic energy on Mn (36% on Mn2 and 12% on Mn1), 36% on Se (28% on Se2) and 11% on S; and the lowest mode of the waves that double the cell, at q = (0, 0, 1/2), is 47 cm⁻¹, moving the atoms mostly along a, with 51% of its kinetic energy on Se (26% on Se1 and 16% on Se3), 27% on Mn (15% on Mn1 and 12% on Mn2) and 13% on Cr. A mode can be low because its atoms are heavy, so these shares needn't show which atom is held most loosely.", "At 600 K its phonons are strongly damped. Heat then also shifts their frequencies, which is left out, and can change the value by a third or more.", "A separate calculation of its harmonic spectrum, by frozen waves, found no imaginary mode at its own wavevectors.", "The remaining notes are on the crystal's structure and ground state.", "In its magnetic order, a distortion strains the crystal by up to 1.4% and shifts atoms by up to 0.05 Å, which is averaged out in the structure that is given."]}, "run_times": {"this_property": ["Drawing of randomly displaced supercells: 2 s on 4 vCPUs (AMD EPYC).", "r²SCAN single point, 104 runs (spin-polarised): from 41 s (42 atoms, 18 k-points) to 4.7 min (70 atoms, 18 k-points) on 16 vCPUs, summing to 3.5 h.", "phono3py and FourPhonon, phonon Boltzmann transport with three-phonon scattering and randomly sampled four-phonon processes, after a fit of force constants to given forces (7 atoms, 1,530 three-phonon q-points): 5.3 min on 16 vCPUs (Intel Xeon).", "Together these used 58 vCPU-hours."]}}